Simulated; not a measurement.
{"formula": "KSrCrBr6", "space_group": "P-31c", "property": "effective masses", "method": {"name": "r²SCAN+U+rVV10 without spin–orbit coupling or phonons, as the bare bands' conductivity masses, averaged over each edge's carriers at 300 K", "program": "The DFT code and BoltzTraP2 26.3.1"}, "notes": ["A carrier's mass is the harmonic mean over directions.", "The distance to the next band is the least at one k-point, among the states within 0.1 eV of the edge.", "A density-of-states mass is that of one band with both spins which would hold as many carriers.", "The moments are held in their order, which a real crystal may have lost at 300 K. Another order, even of nearly the same energy, can halve or double a heavy mass.", "These masses can depend strongly on the U, and with the same U two codes differed by a quarter in one of our tests. Real carriers in such a crystal may hop as small polarons, which are left out.", "Coordinates of k are in the reciprocal axes of the conventional cell.", "The remaining notes are on the crystal's structure and ground state.", "In our tests on five chlorides and bromides, the gap in r²SCAN with a U was up to 1.5 eV too narrow.", "r²SCAN+U+rVV10 can choose the wrong magnetic order, or give one to a crystal that really has none."], "caution": "Some of these results are doubtful; see the notes after them.", "values": {"electron_mass_mₑ": 20, "electron_masses_by_direction_mₑ": {"in the ab plane": 21, "along c": 18}, "electron_density_of_states_mass_mₑ": 11, "effective_density_of_conduction_states_at_300_K_per_cm3": 9.8e+20, "conduction_bottom_at": "near k = (0.67, −0.33, 0.33)", "distance_to_the_next_conduction_band_of_its_spin_eV": 0.0, "distance_to_the_conduction_bottom_of_the_other_spin_eV": 1.54, "hole_mass_mₑ": 8.0, "hole_masses_by_direction_mₑ": {"in the ab plane": 21, "along c": 3.6}, "hole_density_of_states_mass_mₑ": 13, "effective_density_of_valence_states_at_300_K_per_cm3": 1.2e+21, "valence_top_at": "near k = (0.22, 0.17, 0)", "distance_to_the_next_valence_band_of_its_spin_eV": 0.0, "distance_to_the_valence_top_of_the_other_spin_eV": 0.03}, "structure": {"cell": {"a": 7.347, "c": 12.895}, "sites": [["K", "2b", 0, 0, 0], ["Sr", "2c", "1/3", "2/3", 0.25], ["Cr", "2d", "2/3", "1/3", 0.25], ["Br", "12i", 0.0515, 0.3922, 0.6341]], "relaxed_in": "r²SCAN+U+rVV10 (U = 1 eV on Cr)", "starting_structure": "a calculated one from the Alexandria database"}, "ground_state": {"method": "r²SCAN+U+rVV10", "program": "dft", "energy_above_hull_meV_per_atom": 62, "magnetic_order": "ferromagnetic", "kind_of_order_is_decided_in_this_method": false}, "notes_on_the_results": {"notes": ["HSE06 puts the valence top at Γ, so the holes' masses may differ from these.", "The remaining notes are on the crystal's structure and ground state.", "The magnetic order is undecided, since the lowest states are too close to rank with confidence. The spins lie 7.3 Å or more apart and hardly couple, so they would be paramagnetic at all but the lowest temperatures."], "on_the_method": {"known_error": "We have no test on magnets or on bands as narrow as its electrons' and holes', whose masses depend strongly on the functional and the U, and whose real carriers often hop as small polarons."}}, "run_times": {"this_property": ["r²SCAN+U+rVV10 single point with band energies, 6 runs (18 atoms, 108 k-points, spin-polarised): from 8 s (bands at 2 k-points) to 2.2 min (bands at 320 k-points) on 16 vCPUs, summing to 7.2 min.", "BoltzTraP2, band interpolation and Boltzmann transport (18 atoms, 26 bands, 386 irreducible k-points): 8 s on 4 vCPUs (Intel Xeon).", "Together these used 1.9 vCPU-hours."]}}